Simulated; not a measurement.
{"formula": "GdFe3(BO3)4", "space_group": "R32", "property": "relaxed structure and ground state", "method": {"name": "RPBE", "program": "dft", "in_general": "The crystal is relaxed with density functional theory in a plane-wave PAW code, using RPBE, a GGA functional, with spin. DFT starts from a learned potential's guess (PET-MAD or PET-OMat) where that lies near the starting structure, and from the starting structure too where the guess goes far. A few collinear magnetic orders are tried wherever a moment survives, and the relaxation keeps the starting symmetry unless such an order lowers it. All this is at 0 K, for perfectly ordered crystals, without zero-point energy, spin–orbit coupling, a Hubbard U or long-range dispersion forces."}, "values": {"volume_Å3_per_atom": 10.64, "density_g_per_cm3": 4.37, "formation_energy_eV_per_atom": -1.959, "band_gap_eV": 1.09, "least_direct_gap_eV": 1.13, "magnetic_order": "antiferromagnetic", "net_spin_moment_μB_per_formula_unit": 0.0, "largest_atomic_spin_moment_μB": 6.83}, "structure": {"cell": {"a": 9.712, "c": 7.814}, "sites": [["Gd", "3a", 0, 0, 0], ["Fe", "9d", 0.5476, 0, 0], ["B", "3b", 0, 0, 0.5], ["B", "9e", 0.45, 0, 0.5], ["O", "9e", 0.5931, 0, 0.5], ["O", "9e", 0.8565, 0, 0.5], ["O", "18f", 0.0223, 0.2101, 0.1824]], "relaxed_in": "RPBE", "starting_structure": "a measured one from the Crystallography Open Database", "before_relaxation": {"space_group": "R32", "cell": {"a": 9.52, "c": 7.544}, "sites": [["Gd", "3a", 0, 0, 0], ["Fe", "9d", 0.5499, 0, 0], ["B", "3b", 0, 0, 0.5], ["B", "9e", 0.4474, 0, 0.5], ["O", "9e", 0.5913, 0, 0.5], ["O", "9e", 0.8558, 0, 0.5], ["O", "18f", 0.0254, 0.2125, 0.1824]]}}, "measured": ["Measured at 297 K: a = 9.520 Å and c = 7.544 Å (Klimin et al., Acta Crystallographica B, 2005; COD 2100206). The relaxed volume is 7.8% larger. In the measured cell, the relaxed fractional coordinates put every atom within 0.03 Å of its measured place."], "notes_on_the_results": {"notes": ["Relaxed GdFe₃(BO₃)₄: space group R32, 20 atoms in the primitive cell, 10.64 Å³ per atom, 4.37 g/cm³", "Neighbours: Gd has 6 O at 2.41 Å [distorted GdO₆ trigonal prism; 6 more O at 3.22 Å]. Fe has 6 O (2 at 2.02, 2 at 2.07 and 2 at 2.09 Å) [FeO₆ octahedron, angles 76 to 102°]. B1 and B2 have 3 O at 1.39 Å. O1 and O2 have 1 B at 1.39 Å and 2 Fe at 2.07 to 2.09 Å. O3 has 1 B at 1.39 Å, 1 Fe at 2.02 Å (B–O–Fe 131°) and 1 Gd at 2.41 Å. The shortest Fe–Fe distance is 3.29 Å and Gd–Fe 3.85 Å.", "Formation energy: −1.959 eV per atom, from ferromagnetic hcp Gd (space group P6_3/mmc), ferromagnetic bcc Fe (space group Im-3m), α-rhombohedral B (space group R-3m) and O₂ molecules.", "Magnetism: antiferromagnetic, with no net moment. Fe spins are opposed in all of the Fe–Fe pairs at 3.29 Å and in all at 4.45 Å. Gd spins are opposed in all of the Gd–Gd pairs at 6.18 Å and in none at 7.65 Å. The spins form alternating (001) layers, 2.6 Å apart. The moments within atomic spheres, whose radii are about 0.4 of each atom's shortest bond and so grow with it, are Gd ±6.83, Fe ±3.83, O3 ±0.07 μB.", "This is the lowest state found from ten collinear starts. On the structure relaxed from parallel spins, rougher runs with fewer k-points give the states these energies in meV per Gd or Fe atom, by the share of pairs that are opposed: this order (all of Fe–Fe at 3.28 Å, all at 4.46 Å and all of Fe–Gd at 3.86 Å), −54; all of Fe–Fe at 3.28 Å, all at 4.46 Å and none of Fe–Gd at 3.86 Å, −52; all of Fe–Fe at 3.28 Å, 1/3 at 4.46 Å and 2/3 of Fe–Gd at 3.86 Å, −50; Fe opposed to Gd (none of Fe–Fe at 3.28 Å, none at 4.46 Å and all of Fe–Gd at 3.86 Å), −3.3; parallel, 0. With each relaxed and with the full k-points, this state lies 55 meV per Gd or Fe atom below parallel spins. The list leaves out further states, from −41 up.", "Band gap (RPBE): 1.09 eV, indirect. The least direct gap is 1.13 eV. That is in the zone of the magnetic cell, which is twice as large as the crystal's primitive cell and folds its bands."]}, "run_times": {"this_calculation": ["RPBE single point, 9 runs (spin-polarised): from 13 s (20 atoms, 4×4×4 k-mesh, light settings) to 43 s (20 atoms, 176 k-points) on 4 vCPUs, summing to 3.3 min.", "RPBE single point, 5 runs (40 atoms, spin-polarised): from 9 s to 18 s (both of those: 32 k-points, light settings) on 16 vCPUs, summing to 64 s.", "RPBE relaxation, 2 runs (spin-polarised): 13 s (40 atoms, 3×3×3 k-mesh, 6 steps) and 32 s (20 atoms, 100 k-points, 8 steps) on 16 vCPUs.", "RPBE single point with band energies, 2 runs (40 atoms, 108 k-points, spin-polarised): 35 s (bands at 43 k-points) and 48 s (bands at 37 k-points) on 16 vCPUs (AMD EPYC).", "Together these used 65 vCPU-minutes."]}}